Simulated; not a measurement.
{"formula": "Sr3CrTa2O9", "space_group": "P-3m1", "property": "magnetic moments under pressure", "method": {"name": "r²SCAN+U (U = 1 eV on Cr), from cells of slightly less and more volume with the shape and atoms relaxed, at 0 K", "program": "dft", "known_error": "In our tests of r²SCAN on three strongly magnetic metals, the net moment's fall with pressure was within 12% of the measured one in two of them, but three times too small in YFe₂, and in 29 crystals whose d ln m/d ln V was 1 or more, another meta-GGA found no magnetic order in half, and typically differed by a factor of two in the rest."}, "notes": ["The values leave out spin–orbit coupling.", "The remaining notes are on the crystal's structure and ground state.", "r²SCAN+U can choose the wrong magnetic order, or give one to a crystal that really has none."], "caution": "The crystal's structure or ground state is in some doubt; see the notes after the results.", "structure": {"cell": {"a": 5.618, "c": 6.896}, "sites": [["Sr", "1a", 0, 0, 0], ["Sr", "2d", "1/3", "2/3", 0.3406], ["Cr", "1b", 0, 0, 0.5], ["Ta", "2d", "1/3", "2/3", 0.8246], ["O", "3e", 0.5, 0, 0], ["O", "6i", 0.1659, 0.8341, 0.6661]], "relaxed_in": "r²SCAN+U (U = 1 eV on Cr)", "starting_structure": "a calculated one from the Alexandria database"}, "values": {"log_moment_slope_with_log_volume": 0.38, "hydrostatic_bulk_modulus_GPa": 185}, "ground_state": {"method": "r²SCAN+U", "program": "dft", "energy_above_hull_meV_per_atom": 46, "magnetic_order": "ferromagnetic"}, "notes_on_the_results": {"notes": ["With 2% less and more volume (steps of 0.02 in ln V), and the shape and atoms relaxed, in the same magnetic order, the pressure changes by +3.87 and −3.54 GPa, which is a bulk modulus of 185 GPa. Each 1% of volume changes a by 0.34% and c by 0.33%.", "The integral of the spin density's size, which is 0.24 μB per atom, changes by −0.80% when squeezed and by +0.72% when stretched, so d ln m/d ln V is 0.38. The net moment doesn't change.", "The remaining notes are on the crystal's structure and ground state.", "The lowest calculated mixture of competing phases rests on the fitted energy of Cr, with which that metal's compounds are usually off by 0.1 eV for each of its atoms, and seldom by over 0.3. Alloys and other metal-rich compounds of Cr are left out in r²SCAN+U, and one of them might lower the mixture.", "The Cr ions lie on a symmetry axis and, by a rough count from the net moment, may have their d level partly filled. Uniform strains that split it led to no clearly lower state, but no run started from a Jahn–Teller distortion that alternates from ion to ion. So r²SCAN+U could have missed a gap that needs such a distortion, or an order of the orbitals or charges.", "The ground state's Fermi level lies about 0.9 eV above a gap of about 1.9 eV, with 1 electron between them for every 15 atoms.", "The crystal comes out as a metal with its U, which suits insulators: a U favours moments, and an order of charges or orbitals that would open a gap can be missed."]}, "run_times": {"this_property": ["r²SCAN+U relaxation in a fixed cell, 5 runs (15 atoms, 525 k-points, spin-polarised): from 26 s (4 steps) to 44 s (5 steps) on 16 vCPUs (AMD EPYC), summing to 2.8 min."]}}